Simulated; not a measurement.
{"formula": "Ba3Rh2Zn4", "space_group": "C2/m", "property": "plasma frequency and Fermi velocity", "method": {"name": "r²SCAN", "program": "The DFT code and BoltzTraP2 26.3.1", "known_error": "In our tests on 28 metals, its plasma frequencies missed the measured ones by 13% in the median and were mostly too high, most of all in the magnets Fe and FeSn, at 1.7 and 2.6 times the measured."}, "notes": ["BoltzTraP2 interpolated the bands from 1876 irreducible k-points. The sums over the Fermi surface are at 300 K, without spin–orbit coupling. The plasma frequency is Drude's, unscreened. All electrons are taken to have one mean free path λ, which isn't calculated. Correlations that make electrons heavier are left out."], "values": {"plasma_frequency_eV": 3.34, "rms_fermi_velocity_1e5_m_per_s": 4.97, "resistivity_times_mean_free_path_1e-16_ohm_m2": 23.2, "lowest_plasma_frequency_eV": 2.65, "highest_plasma_frequency_eV": 3.85, "resistivity_times_mean_free_path_along_best_axis_1e-16_ohm_m2": 18.0, "resistivity_times_mean_free_path_along_worst_axis_1e-16_ohm_m2": 34.6}, "structure": {"cell": {"a": 12.172, "b": 4.385, "c": 9.018, "beta": 99.08}, "sites": [["Ba", "2a", 0, 0, 0], ["Ba", "4i", 0.3286, 0, 0.345], ["Rh", "4i", 0.3873, 0, 0.7224], ["Zn", "4i", 0.0544, 0, 0.3761], ["Zn", "4i", 0.2808, 0, 0.9343]], "relaxed_in": "r²SCAN", "starting_structure": "a calculated one from the Alexandria database"}, "ground_state": {"method": "r²SCAN", "program": "dft", "energy_above_hull_meV_per_atom": 77, "magnetic_order": "none"}, "notes_on_the_results": {"notes": ["The plasma frequency is 3.85 eV at 12° from [10−1], 3.41 along b and 2.65 at 6° from [101], with a root mean square of 3.34. On their own k-mesh, these sums have 0.46 states per eV and atom at the Fermi level.", "The resistivity times λ is 18.0 × 10⁻¹⁶ Ω m² at 10° from [10−1], 22.4 along b and 34.6 at 7° from [101], with a harmonic mean of 23.2."]}, "run_times": {"this_property": ["r²SCAN single point with band energies, 7 runs (9 atoms, 200 k-points): from 13 s (bands at 112 k-points) to 41 s (bands at 1,876 k-points) on 16 vCPUs (AMD EPYC), summing to 2.5 min.", "BoltzTraP2, band interpolation and Boltzmann transport, 4 runs (9 atoms, 5 bands): from 3 s (112 irreducible k-points) to 15 s (1,876 irreducible k-points) on 4 vCPUs (AMD EPYC), summing to 25 s.", "Together these used 41 vCPU-minutes."]}}